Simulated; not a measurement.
{"formula": "Sr2MgAg3Bi4", "space_group": "P-4m2", "property": "Bader charges", "method": {"name": "r²SCAN+rVV10, with Bader's analysis of the density", "program": "our DFT code", "known_error": "In our tests on over 100 crystals, our DFT code's and VASP's mean charges of an element differed by 0.01 e in the median, and by about 0.3 e at most, in perchlorates, where our DFT code's match a calculation with all the electrons."}, "notes": ["Sites are numbered by element in the order of the structure's list, and are given only where an element's atoms differ by 0.05 e or more.", "A Bader charge is not an oxidation state: in a salt it's usually smaller, and in an alloy it also counts how the atoms share the space.", "Our own script averages the atoms' charges, and gives any maximum of the density on a bond between two like atoms of a non-metal or metalloid to those atoms.", "Electrons between the atoms, as in an electride, count as an atom's unless the density has a maximum there.", "The values leave out spin–orbit coupling."], "structure": {"cell": {"a": 4.819, "c": 12.242}, "sites": [["Sr", "2g", 0, 0.5, 0.2605], ["Mg", "1a", 0, 0, 0], ["Ag", "1b", 0.5, 0.5, 0], ["Ag", "2g", 0, 0.5, 0.6368], ["Bi", "1c", 0.5, 0.5, 0.5], ["Bi", "1d", 0, 0, 0.5], ["Bi", "2g", 0, 0.5, 0.8616]], "relaxed_in": "r²SCAN+rVV10", "starting_structure": "a calculated one from the Alexandria database"}, "values": {"mean_charges_e": {"Sr": 1.45, "Mg": 1.52, "Ag": -0.35, "Bi": -0.84}, "charges_of_unlike_sites_e": {"Ag1": -0.29, "Ag2": -0.39, "Bi1": -0.34, "Bi2": -0.34, "Bi3": -1.34}, "mean_basin_volumes_Å3": {"Sr": 22.4, "Mg": 8.2, "Ag": 25.3, "Bi": 38.8}}, "ground_state": {"method": "r²SCAN+rVV10", "program": "our DFT code", "energy_above_hull_meV_per_atom": 71, "magnetic_order": "none"}, "run_times": {"this_property": ["Our DFT code, r²SCAN+rVV10 single point with Bader charges (10 atoms, 300 k-points): 49 s on 4 vCPUs (AMD EPYC)."]}}